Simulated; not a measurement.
{"formula": "Al2GeSe", "space_group": "I-42d", "property": "point defect", "of": {"defect": "interstitial H"}, "method": {"name": "DD-RSH-CAM supercell at one k-point, with the atoms held where r²SCAN left them after a search in PBEsol, and corrected for its size", "program": "VASP 6.6.1, with our DFT code for the band gap and the permittivities, and pydefect 0.10.1 for the correction", "known_error": "Hydrogen's levels were 0.13 eV from measured ones on average in eight semiconductors."}, "notes": ["Charges from +1 to −1 were calculated, in a supercell of 48 atoms whose images lie 10.7 Å apart. There, at one mean-value k-point, away from Γ, VASP relaxed eleven defect structures with PBEsol, and then, with r²SCAN, the best at each charge that the defect held. A relaxation stops, often at its first step in the second functional, once it is predicted to gain under 4 meV more in the first or 8 meV in the second, and that gain is counted. One that runs out of steps may have up to 50 meV left. The size correction (after Kumagai and Oba) uses a static permittivity of 12.1 to 12.4 by axis.", "Only its likeliest places were calculated, so a lower one may have been missed. Only the nearest neighbours are listed, so longer bonds may be left out.", "The remaining notes are on the crystal's structure and ground state.", "The gap in r²SCAN is typically 20 to 30% too narrow, by our tests."], "caution": "Some of these results are doubtful; see the notes after them.", "structure": {"cell": {"a": 5.723, "c": 11.576}, "sites": [["Al", "8d", 0.2317, 0.25, 0.125], ["Ge", "4a", 0, 0, 0], ["Se", "4b", 0, 0, 0.5]], "relaxed_in": "r²SCAN", "starting_structure": "a calculated one from the Alexandria database"}, "values": {"host_band_gap_eV": 1.89, "stable_charges": null, "transition_levels": [{"charges": "+1/-1", "above_valence_band_eV": null, "below_conduction_band_eV": null}]}, "ground_state": {"method": "r²SCAN", "program": "our DFT code", "energy_above_hull_meV_per_atom": 13, "magnetic_order": "none"}, "notes_on_the_results": {"notes": ["VASP then ran DD-RSH-CAM on two of the defect's structures and on the perfect cell, with the atoms held. Those are the states that were stable in r²SCAN or might become so, and the hybrid hasn't tested any other charge. The valence-band top is the perfect cell's highest level, moved by r²SCAN's step from its k-point to the true top, and the gap of 1.9 eV is DD-RSH-CAM's by our DFT code. DD-RSH-CAM's share of exact exchange falls from 100% at short range to 11% at long range, which is the inverse of the crystal's electronic permittivity, and is half way between at 0.4 Å.", "As the Fermi level rises through the gap, the defect's charge seems to go from +1 to −1. (+1/−1) isn't settled: at a charge of 0, not every starting structure settled in the search for a distortion that traps its electron. Whatever that state's energy, the charges +1 and −1 cross 1.13 eV above the valence-band top and 0.76 eV below the conduction-band bottom, so the donor level is at least that deep. The charge of −1 may not be stable at all, since the state at a charge of 0 may lie lower.", "Counting from the valence-band top, the study from r²SCAN's energies, in HSE06's gap of 1.8 eV, has (+1/−1) unsettled at 0.99 eV.", "At a charge of +1, it has 1 Ge at 1.62 Å and 1 Al at 1.70 Å. At a charge of −1, it has 2 Al at 1.72 to 1.83 Å.", "Not every starting structure settled in the search for a distortion that traps an electron at a charge of +1, so a lower state at a charge of 0 may have been missed."]}, "run_times": {"this_property": ["Our DFT code, r²SCAN DFPT permittivity and Born charges with their ground state (8 atoms, 75 k-points, further k-points of its own for the field's response): 28 s on 4 vCPUs (AMD EPYC).", "Our DFT code, RPA@r²SCAN dielectric matrix at one q-point with its ground state (8 atoms, 4 k-points, 791 empty bands, 150 eV screening cutoff): 18 s on 16 vCPUs (AMD EPYC).", "Our DFT code, DD-RSH-CAM single point (8 atoms, 75 k-points): 38 s on 16 vCPUs (AMD EPYC).", "Our DFT code, DD-RSH-CAM's screened stand-in single point with band energies (8 atoms, 75 k-points, bands at 6 k-points): 89 s on 16 vCPUs (AMD EPYC).", "Our DFT code, r²SCAN single point (8 atoms, 75 k-points): 6 s on 4 vCPUs (AMD EPYC).", "Our DFT code, HSE06 single point with band energies (8 atoms, 75 k-points, bands at 6 k-points): 67 s on 16 vCPUs (AMD EPYC).", "Our DFT code, r²SCAN single point with band energies (8 atoms, 5×5×5 k-mesh, bands at 4 k-points): 7 s on 4 vCPUs (AMD EPYC).", "Our DFT code, r²SCAN DFPT Γ-point phonons, permittivity and Born charges with their ground state (8 atoms, 75 k-points, further k-points of its own for the field's response): 32 s on 16 vCPUs (AMD EPYC).", "pydefect, finite-size charge corrections, 16 runs: 2 to 3 s each on 4 vCPUs, summing to 35 s.", "Its runs, timed or not, include those on the perfect crystal, and the semilocal search for the defect's structures."]}}